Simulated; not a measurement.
{"formula": "NbCoAl", "space_group": "Amm2", "property": "magnetic ground state among collinear orders", "method": {"name": "r²SCAN", "program": "dft", "known_error": "On metals of V to Ni other than oxides and halides in our tests, it told rightly whether a magnet has a net moment or is an antiferromagnet in 82 of 96, made strong magnets' net moments 14% too large on average, and gave moments to 13 of 22 that have no magnetic order. Its competing phases and elements may have used any of our builds. Put on one zero, their energies agreed within 0.13 meV per atom in nine of ten, but about one magnetic run in fifty ended in another state."}, "notes": ["The moments are spins alone, and a site's is that within a sphere whose radius is about 0.4 of its atom's shortest bond.", "A label such as Nb1 counts that element's sites, in the structure's order.", "r²SCAN puts the magnetic metals Cr, Fe and Co too low in energy beside many of their compounds, so one that has been made can seem unstable, most of all where that element is among its competing phases.", "Plain r²SCAN's moments in the antiferromagnetic metals that we tested were about right where the measured ones are large, but 1 to 2 μB too high where those are about 2 μB or less. Plain r²SCAN also gives moments, small or large, to many metals that have no magnetic order."], "caution": "Some of these results are doubtful; see the notes after them.", "structure": {"cell": {"a": 7.958, "b": 5.025, "c": 8.43}, "sites": [["Nb", "4c", 0.1759, 0, 0], ["Nb", "4c", 0.2962, 0, 0.3296], ["Co", "2a", 0, 0, 0.4936], ["Co", "2b", 0.5, 0, 0.8268], ["Co", "4d", 0, 0.2412, 0.2509], ["Al", "4c", 0.2392, 0, 0.6723], ["Al", "4e", 0.5, 0.2431, 0.0717]], "relaxed_in": "r²SCAN", "starting_structure": "a calculated one from the Materials Project"}, "values": {"magnetic_order": "antiferromagnetic", "kind_of_order_is_decided_in_this_method": true, "net_moment_μB_per_formula_unit": 0.0, "site_moments_μB": {"Nb1": [0.22, -0.22], "Co1": [1.32, -1.32], "Co2": [0.87, -0.87], "Co3": [1.23, -1.23, 0.94, -0.94]}, "list_of_orders": [{"order": "the ground state's order (spins opposed in half of the Co1–Co3 pairs at 2.38 Å and none of the Co2–Co3 pairs at 4.22 Å)", "energy_meV_per_magnetic_atom": -12.1}, {"order": "spins opposed in all of the Co1–Co3 pairs at 2.38 Å and all of the Co2–Co3 pairs at 4.22 Å", "energy_meV_per_magnetic_atom": -9.4}, {"order": "spins opposed in half of the Co1–Co3 pairs at 2.38 Å and half of the Co2–Co3 pairs at 4.22 Å", "energy_meV_per_magnetic_atom": -6.5}, {"order": "parallel spins (0.2 to 1.1 μB on Co)", "energy_meV_per_magnetic_atom": 0}]}, "ground_state": {"method": "r²SCAN", "program": "dft", "energy_above_hull_meV_per_atom": 112}, "notes_on_the_results": {"notes": ["By their coarse meshes of k-points, the list's energies can be several meV off.", "Spins are opposed in half of the Co1–Co3 pairs at 2.38 Å and in all of the Co3–Co3 pairs at 2.42 Å.", "This is the lowest state found from 11 collinear starts. The list's distances and energies, per Co, are from rougher runs with fewer k-points, on the structure relaxed from parallel spins. With the two compared states relaxed and with the full k-points, this state lies 14.4 meV per Co below parallel spins. The list leaves out further states, from −5.8 up.", "In its magnetic order, a distortion strains the crystal by up to 0.4% and shifts atoms by up to 0.02 Å, which is averaged out in the structure that is given."]}}